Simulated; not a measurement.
{"formula": "V2O3", "space_group": "R-3c", "property": "the elastic constants, and the bulk, shear and Young's moduli, in a hybrid", "method": {"name": "small strains in a hybrid, starting from the crystal as relaxed in PBE0", "program": "dft", "run_in": "PBE0", "as_run": ["The DFT code strained the relaxed crystal in PBE0. Its stresses aren't corrected for its coarse k-mesh, since r²SCAN may not hold this insulator's state."], "in_general": "The crystal is strained slightly along each independent direction, in the hybrid that relaxed it and its own magnetic order. Each cell's atoms are relaxed on a coarse k-mesh, and r²SCAN's change of stress on a fine one corrects for that, except in a magnetic or correlated insulator, or where a strain nearly closes r²SCAN's gap. The moduli are Hill's means at 0 K. The DFT code relaxes the crystal and each strained cell's atoms, and gives the stresses. Our own scripts combine them and fit the constants."}, "notes": ["The DFT code strained the relaxed crystal in PBE0. Its stresses aren't corrected for its coarse k-mesh, since r²SCAN may not hold this insulator's state."], "structure": {"cell": {"a": 5.016, "c": 13.857}, "sites": [["V", "12c", 0, 0, 0.1501], ["O", "18e", 0.3053, 0, 0.25]], "relaxed_in": "PBE0", "starting_structure": "a measured one from the Crystallography Open Database"}, "values": {"bulk_modulus_in_GPa": 228, "shear_modulus_in_GPa": 97, "Young's_modulus_in_GPa": 256}, "notes_on_the_results": {"notes": ["Elastic constants in GPa (atoms relaxed under strains of about 1%, x along a and y in the plane of a and b, averaged over magnetic domains): C₁₁ = 357, C₁₂ = 157, C₁₃ = 167, C₃₃ = 355, C₄₄ = 97.5, C₁₄ = −4.9.", "A polycrystal, by Hill's mean: bulk modulus 228 GPa, shear modulus 97.5 GPa, Young's modulus 256 GPa, Poisson's ratio 0.31."]}, "run_times": {"this_calculation": ["PBE0 relaxation in a fixed cell for the elastic constants, 9 runs (20 atoms, 75 k-points, spin-polarised): from 11 min (3 steps) to 54 min (9 steps) on 16 vCPUs, summing to 4.4 h."]}}